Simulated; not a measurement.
{"material": "amorphous Sn₁₀Si₅S₈₅", "nominal_atomic_percent": {"S": 85.0, "Si": 5.0, "Sn": 10.0}, "how_its_cells_were_made": "A learned potential (a NEP) cooled 6 melts of about 100 atoms (starting temperature 1200 K) at 0.7 K/ps, under 0.3 GPa, and another, PET-MAD, annealed them. VASP, in r²SCAN+rVV10 without spin, then relaxed each glass's atoms and volume at 0 K. The melts were cooled under a load, which was chosen to bring six trial glasses near their measured densities. So fast a quench leaves more disorder than a real glass has, and the composition may really crystallise or unmix.", "cells": 6, "density": {"method": "The volume that VASP's r²SCAN+rVV10 gave after the learned potential's quench.", "known_error": "It was about 4% under the measured density in 32 chalcogenide glasses and films.", "g_per_cm3": 2.54}, "thermal_conductivity": {"method": "Calculated by the harmonic theory of Allen and Feldman, in r²SCAN+rVV10 without spin, by our plane-wave PAW DFT code. That relaxed each cell's atoms again at its volume, to 0.003 eV/Å, and found its force constants by perturbation theory, at 300 eV and Γ. They were interpolated to 4×4×4 wavevectors, with the long-ranged forces of the Born charges. Those forces are left out in cells 1, 2, 3 and 4, where the filled and empty levels at that k-point, which may be a defect's, lie within 0.5 eV, and the levels there are smeared by 0.05 eV. A mode's diffusivity sums its couplings to the others by the heat flux, and we gave that sum's delta function a Gaussian's standard deviation of 0.62 to 0.65 meV, which is four spacings of the lower half of the modes. The modes have Bose–Einstein statistics, and the structure is frozen at every temperature. Anharmonicity, the long free paths of sound waves, any electrons' heat and a film's interfaces are left out.", "known_error": "It usually reads low, and it failed its check on changes. For about 35 chalcogenide glasses and films at room temperature, it gave a median of about 0.75 of the measured value, and 0.6 to 1.15 for eight in ten. Most bulk selenides read about 0.7, as did Ge₂Sb₂Te₅, the best-measured film, while one laboratory's films and two Te-rich glasses mostly read high. It followed the changes among bulk Ge–Ga–Se glasses, but among like tellurides it did worse than assuming none. Other temperatures are unchecked, and many such glasses soften or crystallise below 600 K.", "numerical_tests": "In tests on about ten chalcogenide cells, another k-point moved the value at 300 K by up to 4%, and the recommended 500 eV by about 1% at most. Leaving out the Born charges' forces lowered it by 2 to 6%. VASP's force constants, with our own sum, gave 7% more in one cell. Twice the atoms moved GeSe₂'s by −1 ± 3%.", "cautions": ["Some of these results are doubtful; see the notes after them."], "at_300_k_w_per_m_k": 0.168, "its_standard_error_over_the_cells": 0.004, "by_cell_at_300_k_w_per_m_k": {"1": 0.165, "2": 0.163, "3": 0.174, "4": 0.17, "5": 0.181, "6": 0.154}, "thermal_diffusivity_at_300_k_mm2_per_s": 0.123, "by_temperature_w_per_m_k": {"100 K": 0.148, "150 K": 0.159, "200 K": 0.164, "250 K": 0.167, "300 K": 0.168, "400 K": 0.17, "500 K": 0.171, "600 K": 0.171}, "notes_on_the_results": {"cautions": ["In cells 1, 2 and 5, some interpolated modes away from Γ are imaginary, and are left out."]}}, "minimum_thermal_conductivity": {"method": "Cahill and Pohl's formula, for comparison, with the speeds of sound from Voigt's averages of VASP's r²SCAN+rVV10 elastic constants. For those a learned potential proposed how the ions follow a strain.", "known_error": "It reads high. For about 35 chalcogenides, the value at 300 K was a median 1.3 times the measured one, and 1.1 to 2.1 for eight in ten. Such cells' Young's moduli average about 14% under the measured ones, so the speeds are probably a little low.", "longitudinal_and_transverse_speeds_km_per_s": [2.74, 1.49], "at_300_k_w_per_m_k": 0.35, "at_high_temperature_w_per_m_k": 0.36}, "thermodynamics": {"method": "Our harmonic sums over the same r²SCAN+rVV10 modes of our DFT code, at constant volume.", "known_error": "They weren't checked against measurements. They leave out anharmonicity, expansion, the glass transition and the configurational entropy.", "heat_capacity_j_per_g_k": {"100 K": 0.321, "150 K": 0.413, "200 K": 0.474, "250 K": 0.513, "300 K": 0.539, "400 K": 0.569, "500 K": 0.584, "600 K": 0.593}, "vibrational_entropy_at_300_k_j_per_k_and_mole_of_atoms": 32.0, "zero_point_energy_mev_per_atom": 42.8}, "vibrations": {"method": "Our sums over the same harmonic r²SCAN+rVV10 modes and Allen–Feldman diffusivities of our DFT code, with the cells pooled. A participation ratio is 1 where all atoms share a mode's energy equally.", "known_error": "They weren't checked against measurements. In four cells of various glasses, VASP's wavenumbers agreed within about 5 cm⁻¹ (root mean square). So small a cell describes the lowest band poorly, and overstates a localised mode's participation ratio.", "columns": ["per cent of the modes", "their mean diffusivity in mm²/s", "per cent of the conductivity at 300 K", "their mean participation ratio at Γ", "per cent of the infrared intensity at Γ, by the Born charges of cells 5 and 6"], "by_wavenumber_per_cm": {"0 to 50": [10.3, 0.398, 38.1, 0.4, 1.3], "50 to 100": [17.5, 0.215, 34.7, 0.42, 4.1], "100 to 150": [13.9, 0.131, 16.4, 0.36, 6.3], "150 to 200": [9.7, 0.052, 4.4, 0.21, 6.0], "200 to 250": [9.5, 0.032, 2.6, 0.14, 6.6], "250 to 300": [6.9, 0.028, 1.5, 0.1, 10.8], "300 to 350": [7.1, 0.024, 1.3, 0.08, 14.7], "350 to 400": [4.6, 0.005, 0.2, 0.06, 4.4], "400 to 450": [5.5, 0.004, 0.1, 0.05, 3.1], "450 to 500": [8.6, 0.006, 0.3, 0.05, 7.7], "500 to 550": [4.4, 0.012, 0.3, 0.04, 27.6], "550 to 600": [1.5, 0.005, 0.0, 0.04, 5.4], "600 to 650": [0.5, 0.001, 0.0, 0.03, 1.5], "650 to 700": [0.1, 0.0, 0.0, 0.02, 0.4]}}, "run_times": ["r²SCAN+rVV10 relaxation, perturbation theory and Allen–Feldman sums in our DFT code, 4 runs (100 atoms): 462 to 584 s each on 16 vCPUs (AMD EPYC, Intel Xeon).", "r²SCAN+rVV10 relaxation, perturbation theory with a field and Allen–Feldman sums in our DFT code, 2 runs (100 atoms): 453 to 603 s each on 16 vCPUs (AMD EPYC)."]}